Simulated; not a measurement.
{"material": "amorphous SiO₂/largely crystalline HfO₂ with an oxide layer of 50% Ga and 50% Mo", "family": "dipole layers between amorphous silica and largely crystalline hafnia", "design": {"dopant": "Ga", "codopant": "Mo", "share": 50}, "added_cations_1e14_per_cm2": {"Ga": 3.63, "Mo": 3.63}, "method": "Learned potentials made this structure. NEP89 quenched the two films, and PET-MAD relaxed them, and then, with every mass set to 25 u, melted the middle of the stack at 5000 K, held it at 3200 K for 4.5 ps, cooled it to 1400 K in 9 ps and then to 100 K, and relaxed it. r²SCAN at 500 eV (PAW, Γ point, dipole correction) then relaxed it for up to 12 steps, towards 0.12 eV/Å. Atoms tagged 0 stayed where the potentials put them, and those tagged 2 moved as one body. The undoped stacks' and crystalline oxides' values were calculated beforehand in the DFT code, with the same PAW files. A threshold shift is the vacuum step of a blank, which is the same stack with a layer of HfO₂, less this stack's.", "check_against_measurements": "This method missed its check: for six elements, differences between mean shifts were 0.32 V off, where 0.25 was allowed and predicting no change gives 0.44. That supports a large change's direction, and not its size. The other quantities are unchecked. No measured shift was compared for Ga. No measured shift was compared for Mo.", "limits": "There is no silicon channel, gate metal or fixed charge, and the layer was put at the interface by hand. The potentials have no explicit long-range electrostatics. PET-MAD's energies favour large dipoles more than r²SCAN's do, so it probably exaggerates differences between layers. The slab's free faces can set its gap. The melt's height is fixed by an assumed volume for each oxide, which the added thickness mostly repeats.", "note": "This is one small glass. Its step scatters from glass to glass by 0.6 to 1.2 V, depending on the layer, so only the mean of many is a prediction. A state's shares are as the DFT code divides it among the atoms, and another division would give other shares.", "zero_of_the_shifts": "The blank only adds HfO₂ to HfO₂, which should shift nothing, yet its vacuum step lies 0.26 ± 0.05 V from that of the stack with no layer, for an unknown cause. So the zero of these shifts is unsure by about that much, and those from the blank were mostly more negative than the measured ones.", "threshold_shift_of_all_cells_V": {"mean": -0.004, "standard_error": 0.075, "cells": 128, "mean_from_the_stack_with_no_layer": 0.261}, "r2SCAN": {"vacuum_step_hafnia_less_silica_eV": -2.214, "slab_gap_eV": 2.043, "highest_filled_state_shares": {"Si": 0.04, "O": 0.96, "Hf": 0.0, "Ga": 0.0, "Mo": 0.0}, "lowest_empty_state_shares": {"Si": 0.0, "O": 0.37, "Hf": 0.02, "Ga": 0.01, "Mo": 0.6}, "threshold_shift_V": 0.587, "largest_force_left_eV_per_angstrom": 0.092, "dopants": {"Ga": {"effective_coordination_number": 4.13, "oxygen_bond_angstrom": 1.883, "share_of_its_oxygens_on_Si": 0.19, "share_of_its_oxygens_on_Hf": 0.62}, "Mo": {"effective_coordination_number": 4.14, "oxygen_bond_angstrom": 1.806, "share_of_its_oxygens_on_Si": 0.11, "share_of_its_oxygens_on_Hf": 0.44}}, "Si_O_Si_bridges": 44, "oxygens_on_one_Si": 8, "O_O_bonds": 0}, "structure_from_the_learned_potentials": {"cell_angstrom": [10.5, 10.5, 30.0], "elements": "Si Si O O Si O O Si O Si Si Si O O O O Si Si O O O O Si O O O O O Si O Si O O O O O Si O Si O Si O O O O O O O O O Si O Si Si Si Si O Si O O O O O Si Si O O O O O O Si O O O O O O Hf O O O O O Hf O O Hf O Hf O O Hf O O O Hf Hf O Hf Hf O O Hf O O O O Hf Hf O Hf Hf Hf O O O O Hf O O O O O O O Hf O Hf Hf O O Hf O O O O Hf Hf Hf O Hf O O Ga Ga Ga O O O Ga O O O Mo O O O O Mo O O Mo Mo O O O O O O", "tags": "10011110111001011101001010100101101010011100011111101000111000010011101011221221211222222111112112122221121222212121111222111111212221212121112211111111111111111111111111", "positions_angstrom": [[6.938, 5.15, 12.288], [10.06, 7.42, 6.483], [2.42, 7.739, 7.621], [3.612, 8.017, 9.925], [0.854, 1.396, 12.392], [0.951, 3.615, 9.643], [7.374, 5.366, 10.721], [6.4, 3.985, 7.029], [6.249, 1.043, 11.635], [4.46, 3.401, 14.313], [8.923, 0.197, 14.206], [7.18, 6.887, 6.177], [9.618, 8.591, 7.535], [1.956, 1.317, 13.624], [2.889, 2.609, 8.545], [0.116, 9.641, 9.708], [0.006, 3.995, 10.875], [7.674, 4.084, 9.801], [6.654, 5.325, 6.087], [10.431, 5.596, 11.217], [2.307, 5.9, 5.826], [6.117, 7.909, 5.446], [4.011, 4.823, 11.728], [0.992, 3.598, 7.019], [4.153, 4.19, 10.228], [8.722, 7.001, 5.617], [1.322, 7.883, 11.223], [6.251, 1.048, 8.593], [8.091, 9.01, 7.9], [5.369, 5.535, 12.226], [3.432, 8.661, 8.472], [5.342, 2.125, 13.866], [1.554, 0.758, 11.008], [0.709, 1.144, 8.467], [6.731, 2.85, 10.14], [4.889, 4.062, 7.599], [10.461, 7.175, 11.729], [2.571, 5.163, 8.3], [4.986, 8.916, 6.071], [10.392, 7.118, 13.327], [1.404, 0.1, 9.474], [7.74, 6.148, 13.254], [0.806, 8.001, 5.579], [0.138, 6.085, 7.244], [6.625, 2.439, 6.448], [8.422, 9.164, 14.011], [8.491, 0.657, 10.514], [7.133, 3.556, 12.669], [0.416, 2.953, 12.088], [9.108, 3.553, 10.239], [2.902, 7.582, 11.313], [2.778, 10.134, 8.464], [9.135, 9.604, 10.374], [1.266, 2.675, 8.354], [3.678, 4.028, 8.665], [6.469, 0.862, 6.968], [2.921, 5.992, 11.597], [6.652, 1.997, 12.931], [7.774, 1.26, 13.816], [7.447, 4.266, 8.228], [7.717, 10.283, 6.912], [4.834, 8.659, 7.677], [3.55, 8.438, 5.384], [6.944, 1.259, 10.146], [1.484, 5.181, 7.074], [7.299, 7.582, 7.662], [3.6, 3.836, 12.976], [7.877, 9.16, 9.45], [10.109, 0.546, 13.066], [5.354, 0.035, 6.044], [3.639, 8.459, 12.426], [2.321, 7.546, 6.006], [5.324, 9.714, 18.933], [5.068, 0.92, 20.789], [3.626, 4.376, 24.565], [6.072, 7.871, 24.612], [10.485, 6.292, 18.685], [6.391, 6.119, 22.8], [7.508, 0.871, 23.08], [4.97, 7.984, 20.709], [3.67, 6.116, 22.604], [2.391, 9.716, 19.113], [2.513, 7.91, 20.97], [8.925, 9.618, 22.603], [7.509, 4.37, 23.086], [8.879, 7.871, 24.561], [3.625, 0.872, 24.555], [2.26, 7.868, 23.082], [6.067, 0.866, 24.605], [6.496, 4.253, 19.286], [7.756, 0.711, 20.956], [2.502, 1.002, 20.87], [1.345, 7.918, 19.256], [6.229, 7.359, 17.243], [8.873, 0.873, 24.556], [9.652, 4.228, 17.308], [3.88, 9.703, 20.499], [10.173, 6.118, 24.189], [9.283, 8.268, 11.322], [2.26, 4.37, 23.086], [4.925, 9.617, 24.184], [6.39, 2.621, 22.798], [1.145, 9.619, 22.802], [8.822, 7.308, 14.439], [1.675, 7.773, 17.128], [6.07, 4.366, 24.616], [7.776, 5.759, 15.943], [8.919, 2.624, 22.604], [4.922, 6.117, 24.192], [2.257, 0.871, 23.084], [3.67, 2.627, 22.605], [9.181, 6.118, 20.48], [7.511, 7.868, 23.086], [3.842, 2.605, 20.461], [1.141, 6.118, 22.795], [10.271, 0.719, 20.738], [5.577, 6.113, 19.378], [7.76, 7.859, 20.772], [9.364, 2.585, 20.476], [8.877, 4.376, 24.562], [3.673, 9.616, 22.599], [1.14, 2.619, 22.794], [2.548, 6.763, 14.556], [7.861, 2.554, 19.134], [3.68, 9.686, 15.098], [3.004, 3.218, 18.648], [6.529, 0.849, 19.365], [10.317, 7.898, 20.65], [10.172, 9.618, 24.191], [3.954, 6.116, 20.558], [0.822, 7.867, 24.612], [0.816, 0.871, 24.613], [4.922, 2.619, 24.191], [5.718, 4.488, 17.369], [0.82, 4.367, 24.612], [7.811, 4.487, 20.939], [3.629, 7.87, 24.554], [6.372, 7.964, 19.192], [10.171, 2.62, 24.189], [9.136, 9.588, 20.442], [7.878, 9.743, 18.711], [1.356, 4.39, 19.055], [6.396, 9.618, 22.792], [8.919, 6.121, 22.603], [1.173, 0.685, 19.406], [4.281, 3.276, 17.301], [9.244, 9.612, 17.174], [5.061, 4.191, 20.712], [5.424, 7.348, 14.704], [10.436, 9.656, 18.648], [3.857, 8.121, 14.137], [7.98, 5.907, 18.753], [9.021, 7.885, 16.624], [3.872, 6.256, 16.624], [9.072, 5.824, 17.175], [1.893, 0.857, 16.685], [2.533, 6.18, 19.151], [1.772, 4.82, 16.945], [0.955, 9.47, 14.947], [1.713, 6.371, 16.08], [5.34, 4.692, 14.826], [3.666, 2.905, 15.65], [5.499, 6.156, 16.071], [2.144, 0.171, 15.129], [0.516, 2.436, 19.132], [5.32, 2.388, 18.73], [2.484, 4.293, 20.912], [10.318, 4.432, 20.497], [10.438, 6.16, 15.656], [9.198, 0.343, 15.836]]}, "structure_after_r2SCAN": {"cell_angstrom": [10.5, 10.5, 30.0], "elements": "Si Si O O Si O O Si O Si Si Si O O O O Si Si O O O O Si O O O O O Si O Si O O O O O Si O Si O Si O O O O O O O O O Si O Si Si Si Si O Si O O O O O Si Si O O O O O O Si O O O O O O Hf O O O O O Hf O O Hf O Hf O O Hf O O O Hf Hf O Hf Hf O O Hf O O O O Hf Hf O Hf Hf Hf O O O O Hf O O O O O O O Hf O Hf Hf O O Hf O O O O Hf Hf Hf O Hf O O Ga Ga Ga O O O Ga O O O Mo O O O O Mo O O Mo Mo O O O O O O", "tags": "10011110111001011101001010100101101010011100011111101000111000010011101011221221211222222111112112122221121222212121111222111111212221212121112211111111111111111111111111", "positions_angstrom": [[6.937, 5.101, 12.246], [10.06, 7.42, 6.483], [2.42, 7.739, 7.621], [3.66, 7.999, 9.908], [0.87, 1.377, 12.353], [0.97, 3.611, 9.648], [7.412, 5.334, 10.703], [6.4, 3.985, 7.029], [6.198, 0.994, 11.577], [4.389, 3.305, 14.175], [8.916, 0.166, 14.065], [7.18, 6.887, 6.177], [9.618, 8.591, 7.535], [1.922, 1.307, 13.632], [2.889, 2.609, 8.545], [0.108, 9.678, 9.723], [-0.003, 3.958, 10.861], [7.69, 4.049, 9.784], [6.654, 5.325, 6.087], [10.394, 5.55, 11.207], [2.307, 5.9, 5.826], [6.117, 7.909, 5.446], [4.018, 4.831, 11.678], [0.992, 3.598, 7.019], [4.183, 4.207, 10.197], [8.722, 7.001, 5.617], [1.294, 7.799, 11.018], [6.251, 1.048, 8.593], [8.091, 9.01, 7.9], [5.381, 5.516, 12.182], [3.432, 8.661, 8.472], [5.316, 2.045, 13.798], [1.605, 0.763, 10.991], [0.709, 1.144, 8.467], [6.731, 2.835, 10.14], [4.889, 4.062, 7.599], [10.452, 7.15, 11.623], [2.571, 5.163, 8.3], [4.986, 8.916, 6.071], [10.446, 7.178, 13.228], [1.415, 0.104, 9.464], [7.754, 6.079, 13.217], [0.806, 8.001, 5.579], [0.138, 6.085, 7.244], [6.625, 2.439, 6.448], [8.396, 9.149, 13.84], [8.482, 0.66, 10.523], [7.097, 3.515, 12.64], [0.41, 2.929, 12.081], [9.121, 3.489, 10.198], [2.87, 7.587, 11.25], [2.778, 10.134, 8.464], [9.124, 9.611, 10.362], [1.266, 2.675, 8.354], [3.678, 4.028, 8.665], [6.469, 0.862, 6.968], [2.945, 6.016, 11.611], [6.623, 1.952, 12.857], [7.773, 1.241, 13.715], [7.447, 4.266, 8.228], [7.717, 10.283, 6.912], [4.834, 8.659, 7.677], [3.55, 8.438, 5.384], [6.937, 1.241, 10.122], [1.484, 5.181, 7.074], [7.299, 7.582, 7.662], [3.572, 3.751, 12.829], [7.856, 9.186, 9.442], [10.115, 0.496, 12.952], [5.354, 0.035, 6.044], [3.459, 8.567, 12.371], [2.321, 7.546, 6.006], [5.234, 9.66, 18.704], [4.976, 0.872, 20.556], [3.509, 4.328, 24.312], [5.954, 7.823, 24.36], [10.394, 6.244, 18.467], [6.274, 6.071, 22.548], [7.391, 0.823, 22.828], [4.865, 7.931, 20.474], [3.553, 6.068, 22.352], [2.307, 9.63, 18.881], [2.416, 7.848, 20.734], [8.808, 9.57, 22.351], [7.392, 4.322, 22.834], [8.762, 7.823, 24.308], [3.508, 0.824, 24.303], [2.143, 7.82, 22.829], [5.949, 0.818, 24.353], [6.4, 4.206, 19.066], [7.665, 0.66, 20.707], [2.397, 0.951, 20.6], [1.241, 7.855, 19.043], [6.182, 7.302, 17.028], [8.756, 0.825, 24.304], [9.657, 4.139, 17.171], [3.788, 9.651, 20.251], [10.056, 6.07, 23.937], [9.26, 8.23, 11.249], [2.143, 4.322, 22.834], [4.808, 9.568, 23.931], [6.273, 2.573, 22.545], [1.028, 9.571, 22.55], [8.838, 7.312, 14.292], [1.59, 7.734, 16.922], [5.953, 4.318, 24.363], [7.688, 5.568, 15.819], [8.802, 2.576, 22.351], [4.805, 6.069, 23.939], [2.139, 0.823, 22.832], [3.552, 2.579, 22.353], [9.087, 6.057, 20.245], [7.394, 7.82, 22.833], [3.728, 2.552, 20.229], [1.024, 6.07, 22.542], [10.202, 0.658, 20.454], [5.483, 6.063, 19.162], [7.659, 7.814, 20.534], [9.276, 2.511, 20.225], [8.76, 4.328, 24.309], [3.556, 9.568, 22.347], [1.022, 2.571, 22.542], [2.51, 6.795, 14.388], [7.767, 2.507, 18.899], [3.653, 9.703, 15.106], [2.898, 3.169, 18.428], [6.424, 0.799, 19.128], [10.215, 7.842, 20.438], [10.055, 9.57, 23.938], [3.846, 6.054, 20.316], [0.704, 7.818, 24.359], [0.699, 0.823, 24.361], [4.805, 2.571, 23.938], [5.577, 4.453, 17.177], [0.703, 4.319, 24.36], [7.7, 4.446, 20.706], [3.512, 7.822, 24.302], [6.276, 7.909, 18.979], [10.054, 2.571, 23.936], [9.055, 9.539, 20.21], [7.793, 9.688, 18.47], [1.233, 4.328, 18.789], [6.279, 9.569, 22.54], [8.802, 6.073, 22.351], [1.099, 0.629, 19.038], [4.18, 3.217, 17.106], [9.13, 9.538, 16.983], [4.958, 4.133, 20.478], [5.344, 7.307, 14.514], [10.351, 9.562, 18.421], [3.812, 8.196, 14.046], [7.906, 5.839, 18.528], [8.91, 7.817, 16.407], [3.791, 6.275, 16.444], [9.022, 5.711, 16.957], [1.805, 0.83, 16.747], [2.432, 6.121, 18.915], [1.756, 4.762, 16.699], [0.954, 9.504, 14.892], [1.676, 6.337, 15.883], [5.209, 4.63, 14.686], [3.563, 2.774, 15.478], [5.412, 6.115, 15.882], [2.12, 0.199, 15.155], [0.415, 2.382, 18.883], [5.224, 2.336, 18.502], [2.368, 4.241, 20.67], [10.205, 4.367, 20.242], [10.365, 6.099, 15.497], [9.203, 0.295, 15.682]]}, "run_times": ["melt and quench of 2 cells with the learned potential PET-MAD, 64 runs (170 atoms): 2,516 to 6,238 s each on 4 vCPUs (AMD EPYC, Intel Xeon).", "r²SCAN relaxation, 128 runs (170 atoms): 104 to 777 s each on 16 vCPUs (AMD EPYC, Intel Xeon).", "HSE06 single point, 4 runs (170 atoms): 717 to 987 s each on 16 vCPUs (AMD EPYC, Intel Xeon)."]}